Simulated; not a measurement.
{"formula": "Ag2Cr2AsS6", "space_group": "C2/m", "property": "Bader charges", "method": {"name": "r²SCAN, with Bader's analysis of the density", "program": "our DFT code", "known_error": "In our tests on over 100 crystals, our DFT code's and VASP's mean charges of an element differed by 0.01 e in the median, and by about 0.3 e at most, in perchlorates, where our DFT code's match a calculation with all the electrons."}, "notes": ["A Bader charge is not an oxidation state: in a salt it's usually smaller, and in an alloy it also counts how the atoms share the space.", "Our own script averages the atoms' charges, and gives any maximum of the density on a bond between two like atoms of a non-metal or metalloid to those atoms.", "The remaining notes are on the crystal's structure and ground state.", "r²SCAN can choose the wrong magnetic order, or give one to a crystal that really has none."], "caution": "The crystal's structure or ground state is in some doubt; see the notes after the results.", "values": {"mean_charges_e": {"Ag": 0.43, "Cr": 1.41, "As": 1.04, "S": -0.79}, "mean_basin_volumes_Å3": {"Ag": 24.9, "Cr": 9.5, "As": 13.2, "S": 23.9}}, "structure": {"cell": {"a": 6.128, "b": 10.544, "c": 6.986, "beta": 92.98}, "sites": [["Ag", "4g", 0, 0.1484, 0], ["Cr", "4h", 0, 0.3384, 0.5], ["As", "2c", 0, 0, 0.5], ["S", "4i", 0.3484, 0, 0.6888], ["S", "8j", 0.1605, 0.1715, 0.3155]], "relaxed_in": "r²SCAN", "starting_structure": "a calculated one from the Alexandria database"}, "ground_state": {"method": "r²SCAN", "program": "our DFT code", "energy_above_hull_meV_per_atom": 38, "magnetic_order": "antiferromagnetic"}, "repeats": [{"of": "Bader's analysis", "report": ["The program critic2 divided VASP's r²SCAN density of our DFT code's structure among the atoms by Bader's method.", "Bader charges, in e, as each element's mean: Ag +0.43, Cr +1.40, As +1.02 and S −0.78."]}], "notes_on_the_results": {"notes": ["The remaining notes are on the crystal's structure and ground state.", "Without a U, the gap in r²SCAN of a compound with moments on an open d shell can be several times too narrow."]}, "run_times": {"this_property": ["Our DFT code, r²SCAN single point with Bader charges (22 atoms, 96 k-points, spin-polarised): 41 s on 16 vCPUs (AMD EPYC)."]}}